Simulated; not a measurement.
{"formula": "NiFe2Se4", "space_group": "C2/m", "property": "electric field gradients and quadrupole couplings", "method": {"name": "r²SCAN", "program": "our DFT code", "known_error": "In our tests on 74 crystals, none a known magnet or with a U, 83 quadrupole couplings lay typically 10% from the measured ones, but small ones can be far off, and in four salts with nearly degenerate d orbitals Fe's Mössbauer splittings were mostly 1.6 to 3 times too large."}, "notes": ["The gradients are for atoms at rest. Vzz is the tensor's principal value of largest size. A coupling is the size of eQVzz/h, for the isotope's tabulated quadrupole moment Q (Stone, IAEA, INDC(NDS)-0833, 2021). A site's number counts its element's sites in the structure's order.", "The gradient at Ni is less sure than the known error says. In our repeats of gradients over 0.3 × 10²¹ V/m² that passed our other checks, our DFT code's and VASP's sizes differed by over a quarter at 17 of 48 sites of Ni and 12 of 44 of Ir, against 4% of all others.", "The gradients are those of the magnetic state, whose order, uneven filling of the orbitals or slight distortion can give a site a gradient or an asymmetry that the structure's symmetry forbids. Where it makes a site's atoms differ, the largest is given. An NQR line leaves out the hyperfine field of that order, which would split it.", "The remaining notes are on the crystal's structure and ground state.", "Without a U, r²SCAN can turn an insulating sulfide or selenide with moments into a metal, as r²SCAN did GaV₄S₈ in our tests, though most such metals had no gap in HSE06 either.", "r²SCAN can give a metal moments that are too large, or that the real one lacks, and can choose the wrong order."], "caution": "Some of these results are doubtful; see the notes after them.", "values": {"sites": {"Ni": {"Vzz_1e21_V_per_m2": 1.0, "asymmetry": 0.57, "Vzz_axis": "at 56° to its shortest bond (to Se)", "isotope": "61Ni", "quadrupole_coupling_size_MHz": 3.93, "highest_NQR_line_MHz": 2.07}, "Fe": {"Vzz_1e21_V_per_m2": -4.14, "asymmetry": 0.19}, "Se1": {"Vzz_1e21_V_per_m2": -9.6, "asymmetry": 0.54}, "Se2": {"Vzz_1e21_V_per_m2": -10.3, "asymmetry": 0.35}}}, "structure": {"cell": {"a": 15.132, "b": 3.314, "c": 7.069, "beta": 129.47}, "sites": [["Ni", "2a", 0, 0, 0], ["Fe", "4i", 0.2332, 0, 0.331], ["Se", "4i", 0.116, 0, 0.4644], ["Se", "4i", 0.3795, 0, 0.0024]], "relaxed_in": "r²SCAN", "starting_structure": "a calculated one from the Materials Cloud three-dimensional crystals database, as copied in the data set Massive Atomic Diversity"}, "ground_state": {"method": "r²SCAN", "program": "our DFT code", "energy_above_hull_meV_per_atom": 82, "magnetic_order": "ferrimagnetic", "kind_of_order_is_decided_in_this_method": false}, "notes_on_the_results": {"notes": ["By Löwdin's projections, Ni's d orbitals hold 8.69 electrons, and dxy + dx²−y² − (dxz + dyz)/2 − dz² is +0.03, with z along the axis of Vzz. These counts move charge from anions to cations, so they compare only between sites with like neighbours, and to about 0.03 electron. A positive imbalance makes Vzz more positive, but uneven p orbitals, which aren't counted, often outweigh it.", "At Fe, Se1 and Se2, a coarser mesh of k-points may change the gradient by up to a quarter, or by 0.04 × 10²¹ V/m² where it is small.", "The remaining notes are on the crystal's structure and ground state.", "The crystal's relaxation moved far from the starting structure.", "The magnetic order is undecided, since the lowest states are too close to rank with confidence."]}, "run_times": {"this_property": ["Our DFT code, r²SCAN single point with electric field gradients, 2 runs (7 atoms, spin-polarised): 52 s (1,470 k-points) and 2.9 min (2,916 k-points) on 16 vCPUs (AMD EPYC).", "Our DFT code, r²SCAN single point (7 atoms, 768 k-points, spin-polarised): 40 s on 16 vCPUs (AMD EPYC).", "Together these used 71 vCPU-minutes."]}}